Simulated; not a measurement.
{"material": "amorphous Si₅₉Mg₂₇B₁₄ oxynitride with 54% N", "nominal_atomic_percent": {"B": 6.07, "Mg": 11.7, "N": 30.59, "O": 26.06, "Si": 25.57}, "how_its_cells_were_made": "The learned potential PET-MAD-S 1.6 cooled 6 melts of about 98 atoms (starting temperature 4000 to 4300 K) at 110 to 120 K/ps, with its pressure corrected to DFT's, to 45% of their starting temperature, and then to 300 K in a few ps. VASP, in r²SCAN+rVV10 without spin, then relaxed each glass's atoms and volume at 0 K. Springs kept the hot anions from pairing. So fast a quench leaves more disorder than a real glass has, and the composition may really crystallise or unmix.", "cell": "Number 4 of 6. One cell's values scatter about the glass's.", "atoms_in_the_cell": {"B": 6, "Mg": 11, "N": 30, "O": 25, "Si": 25}, "structure": {"method": "A learned potential's quench, last relaxed in r²SCAN+rVV10 by our DFT code.", "cubic_cell_side_angstrom": 10.207, "positions_angstrom": {"B": [[1.72, 4.7, 5.84], [7.47, 2.55, 2.16], [5.06, 3.61, 7.2], [1.0, 6.03, 7.06], [5.14, 1.86, 1.86], [5.57, 8.95, 9.44]], "Mg": [[7.74, 0.6, 0.58], [4.21, 3.52, 4.41], [9.47, 5.03, 0.29], [4.41, 9.48, 7.35], [1.36, 7.4, 1.38], [0.25, 10.03, 9.4], [8.62, 2.57, 8.18], [2.9, 1.4, 2.16], [1.23, 7.55, 4.58], [7.06, 2.62, 5.14], [5.68, 7.28, 4.38]], "N": [[2.26, 6.05, 6.21], [9.93, 7.79, 2.72], [8.65, 6.91, 10.07], [0.44, 4.78, 6.55], [9.87, 0.24, 1.15], [2.72, 7.12, 3.16], [8.74, 5.82, 4.72], [8.91, 2.64, 1.83], [6.4, 8.82, 8.12], [9.73, 3.25, 4.54], [1.19, 1.92, 2.95], [0.63, 6.89, 8.11], [7.27, 3.7, 3.19], [4.39, 9.69, 9.38], [5.94, 5.95, 8.82], [4.99, 5.35, 3.35], [5.19, 6.97, 6.34], [1.07, 2.95, 0.42], [6.55, 1.7, 1.65], [5.83, 7.94, 0.25], [4.03, 0.46, 5.77], [7.42, 8.2, 4.88], [4.21, 2.08, 0.8], [8.1, 6.79, 7.25], [2.89, 9.56, 1.78], [3.5, 6.97, 8.51], [4.55, 1.75, 3.27], [7.34, 6.48, 2.29], [5.52, 3.26, 8.6], [2.24, 9.18, 7.2]], "O": [[8.12, 3.59, 6.52], [4.06, 4.55, 7.09], [0.19, 1.69, 8.44], [6.57, 0.66, 4.63], [8.1, 4.06, 9.37], [2.18, 9.3, 4.4], [8.2, 0.16, 6.4], [7.75, 0.89, 8.86], [1.13, 5.66, 0.48], [4.76, 9.09, 3.72], [2.67, 4.51, 2.26], [2.94, 2.39, 8.47], [8.9, 10.19, 3.72], [1.97, 0.65, 9.91], [2.16, 3.69, 5.01], [9.61, 5.12, 2.39], [1.81, 8.5, 9.85], [6.12, 4.57, 0.84], [5.44, 3.1, 6.01], [3.32, 4.32, 9.92], [7.83, 8.99, 1.51], [1.34, 1.25, 5.63], [3.91, 6.41, 0.97], [10.02, 7.97, 5.73], [9.14, 8.97, 8.43]], "Si": [[8.9, 6.47, 3.08], [6.52, 4.44, 9.43], [8.6, 7.28, 5.66], [2.4, 10.19, 5.83], [4.69, 6.72, 9.79], [6.37, 5.02, 2.41], [1.54, 2.07, 9.2], [4.12, 2.91, 9.56], [0.19, 1.83, 1.61], [3.03, 9.69, 0.14], [9.03, 3.75, 3.08], [3.2, 8.76, 3.18], [1.04, 2.4, 4.52], [2.05, 4.36, 0.73], [9.22, 4.43, 5.7], [7.79, 9.82, 7.89], [6.41, 7.06, 7.55], [2.05, 7.93, 8.29], [7.4, 7.51, 0.85], [3.61, 5.86, 2.49], [4.92, 0.49, 4.36], [9.17, 7.28, 8.52], [9.27, 9.34, 2.34], [7.82, 9.8, 4.88], [3.86, 6.15, 7.01]]}}, "density": {"method": "The volume that VASP's r²SCAN+rVV10 gave after the learned potential's quench.", "known_error": "It was 4% from the measured density (root mean square) in 45 oxide glasses and dense films.", "g_per_cm3": 2.9}, "thermal_conductivity": {"method": "Calculated by the harmonic theory of Allen and Feldman, in r²SCAN+rVV10 without spin, by our plane-wave PAW DFT code. That relaxed the cell's atoms again at its volume, to 0.003 eV/Å, and found its force constants by perturbation theory, at 500 eV and Γ. They were interpolated to 4×4×4 wavevectors, with the long-ranged forces of the Born charges. A mode's diffusivity sums its couplings to the others by the heat flux, and we gave that sum's delta function a Gaussian's standard deviation of 1.7 meV, which is four spacings of the lower half of the modes. The modes have Bose–Einstein statistics, and the structure is frozen at every temperature. Anharmonicity, the long free paths of sound waves, any electrons' heat and a film's interfaces are left out.", "known_error": "It usually reads low, and it failed its check on films. For about 55 bulk oxide glasses at room temperature, it gave a median 0.8 of the measured value, and 0.65 to 1.1 for eight in ten. About a quarter of those were measured as diffusivities, which we multiplied by our own heat capacities. For 19 oxide and nitride films the median was 0.8 too, but that range was 0.5 to 1.6, and it predicted the changes between one laboratory's films no better than assuming none. In–Zn and In–Ga–Zn oxides read 0.45 to 0.75, and no oxide of Hf or Zr could be checked. Other temperatures are nearly unchecked, and the cold values can be much lower still, as Si₃N₄'s was at 100 K.", "cautions": ["Some of these results are doubtful; see the notes after them."], "at_300_k_w_per_m_k": 1.18, "along_x_y_and_z_at_300_k_w_per_m_k": [1.23, 1.1, 1.2], "by_temperature_w_per_m_k": {"100 K": 0.472, "150 K": 0.731, "200 K": 0.925, "250 K": 1.07, "300 K": 1.18, "400 K": 1.32, "500 K": 1.41, "600 K": 1.47}, "notes_on_the_results": {"cautions": ["In this cell, halving or doubling the Gaussian changes the value at 100 K by 11%."]}}, "dielectric_response": {"method": "Perturbation theory in r²SCAN+rVV10 by our DFT code, on a shifted 2×2×2 mesh, with the ions' part from the harmonic modes at Γ. One soft mode can dominate that part in a cell.", "known_error": "These weren't themselves checked against measurements. In 356 oxide cells both constants were a median 2% above those of a method in VASP, whose static constant erred by about 25% against measured oxides. That one was 1.6 to 1.8 times too high for five of nine films with much La or Zr, and only 0.4 to 0.6 of the four highest measured constants, those of Nb₂O₅, SrTa₂O₆, LaLuO₃ and a bismuth borate.", "electronic_dielectric_constant": 3.35, "static_dielectric_constant": 8.41, "mean_born_charges_e": {"B": 1.95, "Mg": 2.1, "N": -2.24, "O": -1.91, "Si": 3.21}}, "run_times": ["r²SCAN+rVV10 relaxation, perturbation theory with a field and Allen–Feldman sums in our DFT code (97 atoms): 358 s on 16 vCPUs (AMD EPYC)."]}